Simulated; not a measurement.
{"material": "amorphous Si₄₇Te₂₇Se₂₆", "nominal_atomic_percent": {"Se": 26.0, "Si": 47.0, "Te": 27.0}, "how_its_cells_were_made": "A learned potential (a NEP) cooled 6 melts of about 100 atoms (starting temperature 1200 K) at 0.7 K/ps, under 0.3 GPa, and another, PET-MAD, annealed them. VASP, in r²SCAN+rVV10 without spin, then relaxed each glass's atoms and volume at 0 K. The melts were cooled under a load, which was chosen to bring six trial glasses near their measured densities. So fast a quench leaves more disorder than a real glass has, and the composition may really crystallise or unmix.", "cells": 6, "density": {"method": "The volume that VASP's r²SCAN+rVV10 gave after the learned potential's quench.", "known_error": "It was about 4% under the measured density in 32 chalcogenide glasses and films.", "g_per_cm3": 3.73}, "thermal_conductivity": {"method": "Calculated by the harmonic theory of Allen and Feldman, in r²SCAN+rVV10 without spin, by our plane-wave PAW DFT code. That relaxed each cell's atoms again at its volume, to 0.003 eV/Å, and found its force constants by perturbation theory, at 300 eV and Γ. They were interpolated to 4×4×4 wavevectors, with the long-ranged forces of the Born charges. Those forces are left out in cell 4, where the filled and empty levels at that k-point, which may be a defect's, lie within 0.5 eV, and the levels there are smeared by 0.05 eV. A mode's diffusivity sums its couplings to the others by the heat flux, and we gave that sum's delta function a Gaussian's standard deviation of 0.51 to 0.53 meV, which is four spacings of the lower half of the modes. The modes have Bose–Einstein statistics, and the structure is frozen at every temperature. Anharmonicity, the long free paths of sound waves, any electrons' heat and a film's interfaces are left out.", "known_error": "It usually reads low, and it failed its check on changes. For about 35 chalcogenide glasses and films at room temperature, it gave a median of about 0.75 of the measured value, and 0.6 to 1.15 for eight in ten. Most bulk selenides read about 0.7, as did Ge₂Sb₂Te₅, the best-measured film, while one laboratory's films and two Te-rich glasses mostly read high. It followed the changes among bulk Ge–Ga–Se glasses, but among like tellurides it did worse than assuming none. Other temperatures are unchecked, and many such glasses soften or crystallise below 600 K.", "numerical_tests": "In tests on about ten chalcogenide cells, another k-point moved the value at 300 K by up to 4%, and the recommended 500 eV by about 1% at most. Leaving out the Born charges' forces lowered it by 2 to 6%. VASP's force constants, with our own sum, gave 7% more in one cell. Twice the atoms moved GeSe₂'s by −1 ± 3%.", "at_300_k_w_per_m_k": 0.155, "its_standard_error_over_the_cells": 0.002, "by_cell_at_300_k_w_per_m_k": {"1": 0.159, "2": 0.153, "3": 0.148, "4": 0.159, "5": 0.157, "6": 0.152}, "thermal_diffusivity_at_300_k_mm2_per_s": 0.128, "by_temperature_w_per_m_k": {"100 K": 0.127, "150 K": 0.14, "200 K": 0.148, "250 K": 0.152, "300 K": 0.155, "400 K": 0.158, "500 K": 0.159, "600 K": 0.16}}, "minimum_thermal_conductivity": {"method": "Cahill and Pohl's formula, for comparison, with the speeds of sound from Voigt's averages of VASP's r²SCAN+rVV10 elastic constants. For those a learned potential proposed how the ions follow a strain.", "known_error": "It reads high. For about 35 chalcogenides, the value at 300 K was a median 1.3 times the measured one, and 1.1 to 2.1 for eight in ten. Such cells' Young's moduli average about 14% under the measured ones, so the speeds are probably a little low.", "longitudinal_and_transverse_speeds_km_per_s": [2.96, 1.7], "at_300_k_w_per_m_k": 0.36, "at_high_temperature_w_per_m_k": 0.36}, "thermodynamics": {"method": "Our harmonic sums over the same r²SCAN+rVV10 modes of our DFT code, at constant volume.", "known_error": "They weren't checked against measurements. They leave out anharmonicity, expansion, the glass transition and the configurational entropy.", "heat_capacity_j_per_g_k": {"100 K": 0.201, "150 K": 0.253, "200 K": 0.288, "250 K": 0.31, "300 K": 0.324, "400 K": 0.341, "500 K": 0.349, "600 K": 0.354}, "vibrational_entropy_at_300_k_j_per_k_and_mole_of_atoms": 33.8, "zero_point_energy_mev_per_atom": 40.2}, "vibrations": {"method": "Our sums over the same harmonic r²SCAN+rVV10 modes and Allen–Feldman diffusivities of our DFT code, with the cells pooled. A participation ratio is 1 where all atoms share a mode's energy equally.", "known_error": "They weren't checked against measurements. In four cells of various glasses, VASP's wavenumbers agreed within about 5 cm⁻¹ (root mean square). So small a cell describes the lowest band poorly, and overstates a localised mode's participation ratio.", "columns": ["per cent of the modes", "their mean diffusivity in mm²/s", "per cent of the conductivity at 300 K", "their mean participation ratio at Γ", "per cent of the infrared intensity at Γ, by the Born charges of cells 1, 2, 3, 5 and 6"], "by_wavenumber_per_cm": {"0 to 50": [11.4, 0.347, 34.7, 0.24, 0.5], "50 to 100": [22.1, 0.182, 35.2, 0.32, 2.0], "100 to 150": [15.1, 0.099, 12.8, 0.3, 2.6], "150 to 200": [7.2, 0.059, 3.5, 0.2, 3.2], "200 to 250": [4.7, 0.038, 1.4, 0.19, 6.7], "250 to 300": [5.1, 0.038, 1.5, 0.16, 12.4], "300 to 350": [6.8, 0.051, 2.5, 0.13, 30.1], "350 to 400": [10.1, 0.073, 5.0, 0.17, 24.4], "400 to 450": [8.4, 0.045, 2.4, 0.14, 11.4], "450 to 500": [6.8, 0.02, 0.8, 0.09, 5.7], "500 to 550": [2.2, 0.014, 0.2, 0.07, 1.1], "550 to 600": [0.1, 0.0, 0.0, 0.03, 0.0]}}, "dielectric_response": {"method": "Perturbation theory in r²SCAN+rVV10 by our DFT code, on one shifted k-point, with the ions' part from the harmonic modes at Γ. One soft mode can dominate that part in a cell, so these are medians over cells 1, 2, 3, 5 and 6.", "known_error": "These weren't checked against measurements, and defect levels in a quenched cell's gap can inflate them. In 99 chalcogenide cells the electronic constant was a median 6% above that of a method in VASP, and the static one 9%. In cells 2 and 3, the program warned that the k-points may be too few for this response.", "electronic_dielectric_constant": 7.61, "static_dielectric_constant": 9.65, "mean_born_charges_e": {"Se": -1.42, "Si": 1.3, "Te": -0.91}}, "run_times": ["r²SCAN+rVV10 relaxation, perturbation theory with a field and Allen–Feldman sums in our DFT code, 5 runs (100 atoms): 662 to 797 s each on 16 vCPUs (AMD EPYC).", "r²SCAN+rVV10 relaxation, perturbation theory and Allen–Feldman sums in our DFT code (100 atoms): 650 s on 16 vCPUs (AMD EPYC)."]}